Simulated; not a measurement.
{"fragment": "MoOCl4", "formula": "MoOCl4", "covered_by": "Al*, 6 in the cell, or 5.4 a nm²", "face": "Mo(321)", "about": "Part of a network of reactions for the thermal atomic layer deposition of Mo on itself. The slab was cut from the crystal at rev-vdW-DF2's lattice (a = 3.149 Å), and is 8.2 Å thick, with its lowest 45% of atoms held. It has narrow (110) terraces, between close-packed steps. In rev-vdW-DF2's tests of this slab with Cl, CO and an adatom, a finer k-mesh than the energies' moved an energy of adsorption by up to 0.02 eV (0.9%), a wider cell (where the site was the same) by 0.010 eV (0.5%), and more held layers by 0.007 eV (0.4%), where the percentages are of those energies' mean size.", "method": "Plane-wave PAW DFT in our DFT code. rev-vdW-DF2 made the structures and vibrations, from starts that learned potentials proposed, and r²SCAN+rVV10, optB88-vdW and RPBE are single points on those structures. optB88-vdW is close kin to rev-vdW-DF2, so their agreement shows little. RPBE has no dispersion, so it binds large fragments too weakly, to the slab and to each other. A star marks what is adsorbed. Energies are electronic, with no zero-point energy unless they say so. PET-MAD ran with D3 dispersion. The slab is Mo66, with its lowest 30 atoms held, in a cell of 1.11 nm² by 25 Å, with a dipole correction. Its k-mesh is 2×2 shifted for structures and 3×3 for energies, which are extrapolated from a Gaussian smearing of 0.2 eV. Each energy had a search for lower electronic states. rev-vdW-DF2's also tested for a magnet, and the other methods have spin only where it found one. In a bond or a structure the slab's atoms are marked (s) and the layer's (l), and z is from the slab's highest atom under the layer alone. Atoms count as bonded within 1.22 times the sum of their covalent radii plus 0.1 Å, and hollows of different stacking aren't told apart. Wavenumbers are with the slab held still, so by the reduced mass the stretch of a bond to one of its atoms is too low, by up to about half where that atom is much the lighter. The layer is held still too, so the stretch of a heavy atom's bond to one of its light atoms can be several times too low. The layer serves as the surface. Its atoms stay near their places in the lowest arrangement found in which all touch the slab, and none of the slab's moves by over about 1.8 Å. Each energy is taken against that layer alone. Whatever the equation names is added to the whole layer. Whether such a layer would form, or last at a process's temperature, isn't tested here.", "the_layer_alone_in_rev-vdW-DF2": {"copies_by_their_bonds": {"Al to 6 Mo": 6}, "contacts_of_bonding_length_between_copies": {"Al–Al": 6}}, "known_errors": ["Against 9 binding energies of H, O and small molecules on Ru, Rh and Ir, derived from measurements, the mean absolute error was 0.33 eV (29% of the mean size) in rev-vdW-DF2, 0.49 (43%) in r²SCAN+rVV10, 0.33 (29%) in optB88-vdW and 0.29 (25%) in RPBE. In rev-vdW-DF2, all of them were too strong. RPBE's error is mostly that of NH₃ and two alkanes, which it binds too weakly or not at all. In rev-vdW-DF2, 7 differences between them of over 0.2 eV (0.61 on average) were 25% off, and 100% had the right sign. So rev-vdW-DF2 missed our pass mark (0.2 eV and 25%, with differences under 50% off and 85% right in sign). Trends between faces are barely tested. No measured case had a halogen, a precursor or a large ligand, or was on Mo or a compound.", "In all 26 whole reactions that were checked against tabulated enthalpies (of metal halides, carbonyls and RuO₄), all four methods put the way from the gaseous precursor to the film too far uphill, by a mean 1.6 to 1.9 eV a molecule (47% to 57% of the mean size). Their spread doesn't show this error, and how it's shared among the steps is unknown.", "That check is of clean faces. Among spectators only two values were checked, water's binding among O on Ru and CO's barrier to burning among O on Rh (with 0.44 of a layer, against the measured 0.5), and the mean absolute error was 0.18 eV (20% of the mean size) in rev-vdW-DF2, 0.33 (37%) in r²SCAN+rVV10, 0.18 (21%) in optB88-vdW and 0.27 (30%) in RPBE. These are too few for a pass.", "A lower arrangement may exist. A fragment that is no step's reactant has seldom had such a start.", "Of 161 random states and tops on covered faces, a search twice as long from another seed found one lower by over 0.1 eV for 29 (18%), by 1.12 eV at most, and only a higher one for 25. It found one for 1 of the 2 that had none.", "In 14 random cases with no spin in the narrower cells, VASP's r²SCAN+rVV10 gave the saddles' heights over their two ends within 0.008 eV of this program's on average (1.0% of their mean size), and 0.04 eV at worst."], "search": "The learned potential PET-MAD relaxed 112 starts, and then 96 changes to the lowest. The starts brought the free molecule down onto the layer, and as that could bond its centre to the surface, 72 more were docked. Another learned potential relaxed the lowest again, with more starts. DFT relaxed 4 of the proposed structures.", "reaction": "MoOCl4(g) → MoOCl4*", "its_energy_eV": {"covered": {"rev-vdW-DF2": -5.19, "r²SCAN+rVV10": -5.61, "optB88-vdW": -5.19, "RPBE": -2.86, "range": "2.75 eV, 58% of their mean size (0.42 eV without RPBE)", "signs": "agree"}, "clean": {"rev-vdW-DF2": -6.87, "r²SCAN+rVV10": -7.59, "optB88-vdW": -6.79, "RPBE": -4.65}}, "rise_from_the_clean_face_eV": {"rev-vdW-DF2": 1.67, "r²SCAN+rVV10": 1.98, "optB88-vdW": 1.6, "RPBE": 1.79, "range": "0.38 eV, 22% of their mean size (0.38 eV without RPBE)", "signs": "agree"}, "in_rev-vdW-DF2": {"bonded": "Mo to 3 Mo; Cl to 1 Al; Cl to 3 Mo (×2); O to 2 Al and 1 Mo", "bonded_on_the_clean_face": "Mo to 4 Mo; Cl to 2 Mo (×3); O to 3 Mo", "bonds_to_the_slab_Å": {"Mo1–Mo(s)": [2.54, 2.63, 2.89], "Cl2–Al(l)": [2.3], "Cl4–Mo(s)": [2.53, 2.78, 2.93], "Cl5–Mo(s)": [2.54, 2.57, 2.77], "O6–Al(l)": [1.87, 1.92], "O6–Mo(s)": [2.31]}, "own_bonds_Å": {"Mo1–Cl2": 2.74, "Mo1–Cl3": 2.37, "Mo1–Cl4": 2.49, "Mo1–Cl5": 2.65, "Mo1–O6": 2.11}, "bader_charge_e": -2.9, "bader_charges_e": {"Mo1": 1.1, "Cl2": -0.74, "Cl3": -0.56, "Cl4": -0.59, "Cl5": -0.58, "O6": -1.53}, "work_function_eV": {"the_layer_alone": 4.58, "with_it": 5.31}, "structure_Å": "Mo1 0.00 0.00 1.87; Cl2 2.16 1.40 2.79; Cl3 -0.42 -0.05 4.20; Cl4 1.70 -1.83 1.87; Cl5 -1.97 1.76 1.77; O6 -1.55 -1.37 1.46; Mo(s) -1.06 -0.76 -0.72; Mo(s) -0.08 1.79 0.07; Mo(s) 1.89 -0.10 0.03; Al(l) 2.79 2.55 0.90; Mo(s) 0.97 -2.62 -0.70; Mo(s) 3.99 -2.00 0.05; Mo(s) -3.02 1.18 -0.73; Mo(s) -2.05 3.67 0.05; Al(l) -3.35 -1.35 0.96; Al(l) -1.29 -3.20 0.91"}, "doubts": ["Some of these results are doubtful; see the notes after them."], "notes_on_the_results": {"doubts": ["In rev-vdW-DF2 2 of 4 starts of MoOCl4* didn't stay as they were. The lowest of those became MoOCl3* + Cl*, 0.05 eV below the given state, which may be short-lived.", "On PET-MAD 69 of 112 starts of MoOCl4* broke up, so it may split as it lands. Its state is only the lowest that stayed whole.", "On PET-MAD 50 of 64 starts of MoOCl4* on the clean face broke up, so it may split as it lands. Its state is only the lowest that stayed whole."]}, "run_times": ["a search for a fragment's layers with the learned potential PET-MAD (90 atoms): 1,869 s on 16 vCPUs (AMD EPYC).", "anneals by molecular dynamics, and relaxations with a learned potential, and not DFT (72 atoms): 137 s on one shared H100.", "relaxations with a learned potential, and not DFT, 2 runs (72 to 78 atoms): 1 to 29 s each on one shared H100.", "rev-vdW-DF2 relaxation of a slab in our DFT code, 6 runs (72 to 78 atoms): 75 to 461 s each on 16 vCPUs (AMD EPYC, Intel Xeon).", "rev-vdW-DF2 single point on a slab in our DFT code, with a search for lower electronic states, 3 runs (72 to 78 atoms): 49 to 532 s each on 16 vCPUs (AMD EPYC, Intel Xeon).", "a search for a fragment's poses with the learned potential PET-MAD (78 atoms): 974 s on 16 vCPUs (AMD EPYC).", "r²SCAN+rVV10 single point on a slab in our DFT code, with a search for lower electronic states, 2 runs (72 to 78 atoms): 114 to 244 s each on 16 vCPUs (AMD EPYC).", "optB88-vdW single point on a slab in our DFT code, with a search for lower electronic states, 2 runs (72 to 78 atoms): 66 to 69 s each on 16 vCPUs (AMD EPYC).", "RPBE single point on a slab in our DFT code, with a search for lower electronic states, 2 runs (72 to 78 atoms): 54 to 147 s each on 16 vCPUs (AMD EPYC, Intel Xeon).", "rev-vdW-DF2 force constants of an adsorbate by finite differences in our DFT code (78 atoms): 828 s on 16 vCPUs (Intel Xeon)."]}